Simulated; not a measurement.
{"formula": "UAu2Al", "space_group": "Pnma", "property": "orbital make-up of the electronic states", "method": {"name": "r²SCAN, with Löwdin's projections of the states", "program": "our DFT code", "known_error": "In our tests on 61 crystals, our DFT code and VASP agreed within 0.05 eV on a centre and 1 point on a share nine times in ten, but another choice of orbitals often changes a share by 10 to 60% of itself, and typically moves a centre by 0.1 eV, or by 0.3 for an early metal's d and 0.7 for a metal's p."}, "notes": ["Our DFT code projects the states on free atoms' orbitals, made orthogonal by Löwdin's method, and our own script averages over energy, so counts and shares are approximate.", "A shell's centre is the mean energy of the middle 80% of its filled states, over all its element's atoms, and its marks are the means around their 10% and 90% points. Its count includes its share of the bonds, so a formally empty shell has one too.", "Energies are from the Fermi level, and states are counted down to −12 eV, or −17 for U 6d and Al 3p. A shell may have gaps between its marks, so its centre is a mean and needn't be a level. Weight in a distant band can pull a mark far out, and the centre too.", "In reality the 5f states of U are much changed by spin–orbit coupling and by correlation, which are left out, so their figures are only a rough guide.", "Densities of states are of both spins, and are converged to about 5%, except beside narrow peaks and in dips. Those at the Fermi level are averaged over about 0.1 eV, so beside a steep edge they take in its tail.", "The rest of the states lies in shells that aren't named, such as most elements' outer s, or in no orbital, as between the atoms. Most metals' empty p shells aren't projected on, so their neighbours' counts and shares take in part of that weight.", "The d shell of U is wide enough to take in part of the neighbours' states, so its weight in the filled states and at the Fermi level can be too high.", "These states are calculated without spin–orbit coupling, which would split Au 5d.", "The remaining notes are on the crystal's structure and ground state.", "A partly filled 5f shell has several states in r²SCAN, and a calculation can end in one that is up to 0.1 eV per atom above the lowest, with another gap and another ranking of the magnetic orders. In our tests, r²SCAN's volumes for metals with moments on uranium ran from 4% too small to 7% too large.", "DFT can miss strong correlation in the 5f bands of uranium, so the real states at the Fermi level may be quite different.", "r²SCAN can give a metal moments that are too large, or that the real one lacks, and can choose the wrong order."], "caution": "The crystal's structure or ground state is in some doubt; see the notes after the results.", "values": {"filled_shells": {"U 6d": {"electrons_per_atom": 2.7, "centre_eV": -2.94, "lower_mark_eV": -6.8, "upper_mark_eV": -0.4}, "U 5f": {"electrons_per_atom": 3.0, "centre_eV": -0.53, "lower_mark_eV": -2.2, "upper_mark_eV": -0.2}, "Au 5d": {"electrons_per_atom": 9.5, "centre_eV": -5.25, "lower_mark_eV": -6.4, "upper_mark_eV": -3.9}, "Al 3p": {"electrons_per_atom": 2.4, "centre_eV": -3.27, "lower_mark_eV": -6.8, "upper_mark_eV": -0.5}}, "states_at_the_fermi_level_per_eV_per_atom": 0.66, "mean_states_per_eV_per_atom_in_ranges_from_the_fermi_level": {"−1.5 to 0 eV": 0.9, "−0.3 to 0 eV": 1.1, "0 to 0.3 eV": 0.48, "0 to 1.5 eV": 0.87}, "shares_at_the_fermi_level_percent": {"U 5f": 46, "U 6d": 22, "Al 3p": 16, "Au 5d": 6, "the rest": 10}, "states_at_the_fermi_level_per_eV_per_atom_of_its_element": {"U 6d": 0.57, "U 5f": 1.2, "Au 5d": 0.085, "Al 3p": 0.42}}, "structure": {"cell": {"a": 8.456, "b": 6.94, "c": 5.632}, "sites": [["U", "4c", 0.0589, 0.25, 0.1559], ["Au", "8d", 0.1732, 0.0449, 0.6257], ["Al", "4c", 0.3901, 0.25, 0.8428]], "relaxed_in": "r²SCAN", "starting_structure": "a calculated one from the Materials Project"}, "ground_state": {"method": "r²SCAN", "program": "our DFT code", "energy_above_hull_meV_per_atom": 44, "magnetic_order": "antiferromagnetic"}, "notes_on_the_results": {"notes": ["Within 1.5 eV of the Fermi level the density of states, per eV and atom and averaged over about 0.1 eV, is highest (1.80) at +1.30 eV. Within 1.5 eV of the Fermi level it is lowest (0.39) at the lower end of that range.", "The remaining notes are on the crystal's structure and ground state.", "The ground state's moments on uranium are the spins alone, without the orbital moments that spin–orbit coupling brings. The real moments on uranium, and their order, may be quite different, and in many such metals they vanish."]}, "run_times": {"this_property": ["Our DFT code, r²SCAN single point with density of states (16 atoms, 175 k-points, 960-point k-mesh for the density of states, spin-polarised): 3.7 min on 16 vCPUs (AMD EPYC)."]}}